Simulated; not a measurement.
{"formula": "LaIrSi3", "space_group": "I4mm", "property": "Bader charges", "method": {"name": "r²SCAN, with Bader's analysis of the density", "program": "our DFT code", "known_error": "In our tests on over 100 crystals, our DFT code's and VASP's mean charges of an element differed by 0.01 e in the median, and by about 0.3 e at most, in perchlorates, where our DFT code's match a calculation with all the electrons."}, "notes": ["Sites are numbered by element in the order of the structure's list, and are given only where an element's atoms differ by 0.05 e or more.", "A Bader charge is not an oxidation state: in a salt it's usually smaller, and in an alloy it also counts how the atoms share the space.", "Our own script averages the atoms' charges, and gives any maximum of the density on a bond between two like atoms of a non-metal or metalloid to those atoms.", "Electrons between the atoms, as in an electride, count as an atom's unless the density has a maximum there.", "The values leave out spin–orbit coupling."], "structure": {"cell": {"a": 4.288, "c": 9.866}, "sites": [["La", "2a", 0, 0, 0], ["Ir", "2a", 0, 0, 0.3443], ["Si", "2a", 0, 0, 0.586], ["Si", "4b", 0, 0.5, 0.2367]], "relaxed_in": "r²SCAN", "starting_structure": "a measured one from the Crystallography Open Database"}, "values": {"mean_charges_e": {"La": 1.57, "Ir": -2.14, "Si": 0.19}, "charges_of_unlike_sites_e": {"Si1": -0.26, "Si2": 0.41}, "mean_basin_volumes_Å3": {"La": 20.1, "Ir": 24.8, "Si": 15.3}}, "ground_state": {"method": "r²SCAN", "program": "our DFT code", "energy_above_hull_meV_per_atom": 0, "magnetic_order": "none"}, "run_times": {"this_property": ["Our DFT code, r²SCAN single point with Bader charges (5 atoms, 972 k-points): 10 s on 4 vCPUs (AMD EPYC)."]}}